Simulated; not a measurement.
{"formula": "CsAg2MnBr8", "space_group": "P-1", "property": "magnetic ground state among collinear orders", "method": {"name": "r²SCAN+U+rVV10 (U = 1.7 eV on Mn)", "program": "dft", "known_error": "On oxides and halides with a U in our tests, it told rightly whether a magnet has a net moment or is an antiferromagnet in 158 of 184, missed measured ordered moments by 0.3 μB on average, and gave an order to 10 of 11 that really have none. Its competing phases and elements may have used any of our builds. Put on one zero, their energies agreed within 0.13 meV per atom in nine of ten, but about one magnetic run in fifty ended in another state."}, "notes": ["The moments are spins alone, and a site's is that within a sphere whose radius is about 0.4 of its atom's shortest bond.", "A label such as Br3 counts that element's sites, in the structure's order."], "caution": "Some of these results are doubtful; see the notes after them.", "structure": {"cell": {"a": 5.408, "b": 7.529, "c": 9.605, "alpha": 85.75, "beta": 75.85, "gamma": 69.27}, "sites": [["Cs", "1a", 0, 0, 0], ["Ag", "2i", 0.1974, 0.3615, 0.3244], ["Mn", "1b", 0, 0, 0.5], ["Br", "2i", 0.295, 0.6922, 0.6479], ["Br", "2i", 0.0431, 0.2756, 0.6418], ["Br", "2i", 0.381, 1.0048, 0.2676], ["Br", "2i", 0.2618, 0.4739, 0.0024]], "relaxed_in": "r²SCAN+U+rVV10 (U = 1.7 eV on Mn)", "starting_structure": "a calculated one from the Alexandria database"}, "values": {"magnetic_order": "antiferromagnetic", "kind_of_order_is_decided_in_this_method": true, "net_moment_μB_per_formula_unit": 0.0, "site_moments_μB": {"Ag": [0.05, -0.05], "Mn": [4.51, -4.51], "Br3": [0.04, -0.04]}, "list_of_orders": [{"order": "the ground state's order (spins opposed in all of the Mn–Mn pairs at 5.41 Å, all at 7.53 Å and none at 9.60 Å)", "energy_meV_per_magnetic_atom": -3.2}, {"order": "parallel spins", "energy_meV_per_magnetic_atom": 0}, {"order": "spins opposed in none of the Mn–Mn pairs at 5.41 Å, none at 7.53 Å and all at 9.60 Å", "energy_meV_per_magnetic_atom": 1.7}, {"order": "spins opposed in all of the Mn–Mn pairs at 5.41 Å, all at 7.53 Å and all at 9.60 Å", "energy_meV_per_magnetic_atom": 2.3}]}, "ground_state": {"method": "r²SCAN+U+rVV10", "program": "dft", "energy_above_hull_meV_per_atom": 92}, "notes_on_the_results": {"notes": ["By their coarse meshes of k-points, the list's energies can be several meV off.", "The crystal's relaxation moved far from the starting structure.", "Spins are opposed in all of the Mn–Mn pairs at 5.41 Å and in all at 7.53 Å. The spins form alternating (110) layers, 4.9 Å apart.", "This is the lowest state found from 17 collinear starts. The list's distances and energies, per Mn, are from rougher runs with fewer k-points, on the structure relaxed from parallel spins. With the full k-points, and relaxed only where that promised a gain, this state lies 10.3 meV per Mn below parallel spins. Relaxing this order promised next to no gain, so its structure is the one to which the parallel start relaxed. The list leaves out further states, from +4.3 up.", "The electrons with a U may settle in several states, and this is the lowest that a search found in this cell.", "The crystal comes out as a metal with its U, which suits insulators: a U favours moments, and an order of charges or orbitals that would open a gap can be missed."]}}